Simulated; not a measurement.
{"material": "amorphous Tm₀.₉Zn₀.₁O₁.₄₅ on Ge", "family": "amorphous insulators on silicon, germanium and other cubic channels", "design": {"channel": "Ge", "host": "Tm", "guest": "Zn", "share": 0.1, "nitrogen": 0}, "what": "one periodic stack of amorphous Tm₀.₉Zn₀.₁O₁.₄₅ and Ge(001), with two interfaces", "formula": "Tm46Zn5Ge88O90", "method": "A stack is periodic, with two abrupt interfaces on Ge(001), and has no native oxide, interlayer, hydrogen or fixed charge. The insulator has just enough extra anions to take the electrons of the faces' cut bonds. The insulator was melted and quenched between the faces by the learned potential PET-MAD, with every mass set to 25 u, under restraints that keep the channel whole, its back bonds free of anions, the anions apart and the film unpolarised. Then r²SCAN relaxed it for up to about eight steps at one k-point, with the channel's inner planes held, and lined up the two sides by the potentials at their atoms. The insulator's edges are medians over 6 cells of the glass alone, which PET-MAD quenched and r²SCAN relaxed. They are from PBE0 with 1/ε∞ of exact exchange, in one snapshot of PET-MAD's zero-point and 300 K vibrations. The channel's edges are HSE06's at r²SCAN's lattice, with the valence edge raised as spin–orbit coupling raises r²SCAN's. The code is our DFT code, but for the channel's lattice and spin–orbit shift and the glass's ε∞, which are VASP's.", "check_against_measurements": {"summary": "This method failed its check, against internal photoemission from one group on 12 channels and photoemission from seven groups on silicon. Between channels, a change in the insulator's conduction edge over the channel's valence edge was 0.68 eV off (root mean square), where 0.5 was allowed and predicting no change gives 0.70. A change of insulator was 0.69 eV off for electrons, against 0.64, and 0.87 for holes, against 0.92. Without silica, both were about twice as far off as predicting no change. Against internal photoemission, the conduction edges of insulators other than silica lay 0.5 eV too low on silicon, on average, and 0.5 eV too high on germanium. Barriers for holes were 0.7 eV too high on average, and Al₂O₃'s and HfO₂'s on silicon 0.9 to 2.3 eV too high. Nine of the alloy channels weren't compared, SiGe among them. The channel's gap, which the barrier for electrons subtracts, is unchecked, as are the density, the permittivity and the bonds.", "properties": {}}, "known_limit": "Where our DFT code holds a lanthanide's 4f shell in the core, it uses pslibrary's PAW files with an added f projector. That projector was set by agreement with VASP, so a repeat in VASP isn't wholly independent.", "caveats": ["The potential feels no long-range field, and it sets where the ions near the interface end up, and so the interface's dipole. Melting eight pairs again in r²SCAN moved their mean barriers by up to 0.7 eV, and the standard errors leave that out.", "A stack has a gap if r²SCAN gives it over 0.3 eV at its one k-point. The others are averaged in, and the mean is unsound if they are the majority.", "The learned potential treated Tm as Lu. DFT has Tm with its 4f shell in the core, so the edges leave out any 4f levels.", "By our own rule, a cell is partly crystallised if its cations' strongest Bragg peak is over half a perfect crystal's. Glassy ones have 0.15 to 0.4 of it, and some lie between.", "The hybrid's gaps of these glasses can miss those of real films by about 2 eV either way. Silica's is 9.9 eV against a measured 8.9 (Afanas'ev and Stesmans, 2000)."], "this_stack": {"electron_barrier_ev": 2.954, "hole_barrier_ev": 1.806, "r2scan_gap_at_one_k_point_ev": 0.741}, "mean_of_all_stacks": {"electron_barrier_ev": 2.531, "hole_barrier_ev": 2.23, "percent_with_a_gap": 90.0}, "partly_crystallised": false, "strongest_bragg_peak_of_the_cations": 0.312, "mean_atom_of_the_channel_faces": {"bonds_to_insulator_anions": 2.0, "bonds_to_insulator_cations": 0.0, "bonds_along_the_face": 0.0, "share_with_under_four_bonds": 0.0}, "largest_force_left_ev_angstrom": 0.047, "quench_ps": 13.8, "structure_from_learned_potential": {"lattice_angstrom": [[11.361, 0.0, 0.0], [0.0, 11.361, 0.0], [0.0, 0.0, 31.634]], "sites_fractional": [["Ge", 0.0392, 0.0243, 0.449], ["Ge", 0.2487, 0.2354, 0.4449], ["Ge", 0.0459, 0.5046, 0.4707], ["Ge", 0.2542, 0.7299, 0.4542], ["Ge", 0.5215, 0.0155, 0.4447], ["Ge", 0.7476, 0.2366, 0.4414], ["Ge", 0.5403, 0.5018, 0.452], ["Ge", 0.7346, 0.7219, 0.4512], ["Ge", 0.1262, 0.3803, 0.4089], ["Ge", 0.3805, 0.121, 0.3996], ["Ge", 0.1362, 0.8673, 0.4077], ["Ge", 0.3887, 0.6147, 0.4087], ["Ge", 0.6368, 0.3769, 0.3995], ["Ge", 0.8877, 0.1175, 0.4032], ["Ge", 0.6318, 0.8636, 0.4048], ["Ge", 0.8925, 0.6128, 0.4141], ["Ge", 0.0035, 0.2553, 0.3606], ["Ge", 0.25, 0.9956, 0.3591], ["Ge", 1.0, 0.7475, 0.3635], ["Ge", 0.2527, 0.5015, 0.362], ["Ge", 0.5024, 0.2543, 0.3579], ["Ge", 0.7524, 0.9968, 0.3601], ["Ge", 0.498, 0.7481, 0.3606], ["Ge", 0.7633, 0.5074, 0.3604], ["Ge", 0.125, 0.125, 0.3142], ["Ge", 0.375, 0.375, 0.3142], ["Ge", 0.125, 0.625, 0.3142], ["Ge", 0.375, 0.875, 0.3142], ["Ge", 0.625, 0.125, 0.3142], ["Ge", 0.875, 0.375, 0.3142], ["Ge", 0.625, 0.625, 0.3142], ["Ge", 0.875, 0.875, 0.3142], ["Ge", 0.0, 0.0, 0.2693], ["Ge", 0.25, 0.25, 0.2693], ["Ge", 0.0, 0.5, 0.2693], ["Ge", 0.25, 0.75, 0.2693], ["Ge", 0.5, 0.0, 0.2693], ["Ge", 0.75, 0.25, 0.2693], ["Ge", 0.5, 0.5, 0.2693], ["Ge", 0.75, 0.75, 0.2693], ["Ge", 0.125, 0.375, 0.2245], ["Ge", 0.375, 0.125, 0.2245], ["Ge", 0.125, 0.875, 0.2245], ["Ge", 0.375, 0.625, 0.2245], ["Ge", 0.625, 0.375, 0.2245], ["Ge", 0.875, 0.125, 0.2245], ["Ge", 0.625, 0.875, 0.2245], ["Ge", 0.875, 0.625, 0.2245], ["Ge", 0.0, 0.25, 0.1796], ["Ge", 0.25, 0.0, 0.1796], ["Ge", 0.0, 0.75, 0.1796], ["Ge", 0.25, 0.5, 0.1796], ["Ge", 0.5, 0.25, 0.1796], ["Ge", 0.75, 0.0, 0.1796], ["Ge", 0.5, 0.75, 0.1796], ["Ge", 0.75, 0.5, 0.1796], ["Ge", 0.125, 0.125, 0.1347], ["Ge", 0.375, 0.375, 0.1347], ["Ge", 0.125, 0.625, 0.1347], ["Ge", 0.375, 0.875, 0.1347], ["Ge", 0.625, 0.125, 0.1347], ["Ge", 0.875, 0.375, 0.1347], ["Ge", 0.625, 0.625, 0.1347], ["Ge", 0.875, 0.875, 0.1347], ["Ge", 0.004, 0.9974, 0.0907], ["Ge", 0.2511, 0.2516, 0.0882], ["Ge", 0.9998, 0.499, 0.0889], ["Ge", 0.2513, 0.7464, 0.087], ["Ge", 0.5009, 0.9975, 0.0899], ["Ge", 0.7478, 0.2517, 0.0906], ["Ge", 0.4977, 0.4995, 0.0866], ["Ge", 0.7503, 0.7449, 0.0888], ["Ge", 0.1292, 0.3785, 0.0429], ["Ge", 0.3764, 0.1236, 0.0448], ["Ge", 0.1238, 0.8777, 0.0433], ["Ge", 0.3656, 0.611, 0.0382], ["Ge", 0.6234, 0.3707, 0.0429], ["Ge", 0.8779, 0.124, 0.05], ["Ge", 0.6163, 0.8612, 0.0454], ["Ge", 0.8691, 0.6167, 0.0428], ["Ge", 0.987, 0.2601, 0.0048], ["Ge", 0.2636, 0.9937, 0.9989], ["Ge", 0.0117, 0.732, 0.0022], ["Ge", 0.2186, 0.5088, 0.9875], ["Ge", 0.5213, 0.2209, 0.9985], ["Ge", 0.743, 0.0023, 0.0104], ["Ge", 0.4709, 0.7612, 0.9975], ["Ge", 0.7623, 0.4717, 0.996], ["Tm", 0.5496, 0.4459, 0.8033], ["O", 0.3286, 0.6558, 0.758], ["O", 0.5162, 0.9904, 0.9025], ["O", 0.4117, 0.329, 0.6467], ["Zn", 0.3726, 0.9623, 0.8076], ["Tm", 0.0371, 0.2768, 0.6964], ["O", 0.4401, 0.3389, 0.7534], ["O", 0.6019, 0.552, 0.7527], ["Tm", 0.7679, 0.4474, 0.7462], ["O", 0.7567, 0.995, 0.8717], ["Tm", 0.6172, 0.8649, 0.8551], ["O", 0.2575, 0.8409, 0.8014], ["Tm", 0.8667, 0.8649, 0.908], ["O", 0.6725, 0.3139, 0.781], ["O", 0.1087, 0.2149, 0.6368], ["O", 0.0242, 0.8377, 0.7808], ["O", 0.4009, 0.5261, 0.6911], ["O", 0.1625, 0.5597, 0.85], ["O", 0.0071, 0.9949, 0.5022], ["O", 0.6724, 0.3575, 0.6799], ["Tm", 0.2859, 0.4823, 0.641], ["Tm", 0.1167, 0.1296, 0.9043], ["Tm", 0.1714, 0.7641, 0.7449], ["Tm", 0.2864, 0.4258, 0.8728], ["Zn", 0.2612, 0.0783, 0.7207], ["O", 0.231, 0.3626, 0.5879], ["O", 0.251, 0.0478, 0.9467], ["O", 0.0374, 0.7493, 0.5539], ["O", 0.9405, 0.4261, 0.6478], ["O", 0.1729, 0.4293, 0.6947], ["O", 0.0532, 0.9214, 0.6291], ["O", 0.5062, 0.2299, 0.9419], ["O", 0.9954, 0.2475, 0.8648], ["O", 0.3776, 0.5004, 0.8189], ["O", 0.6964, 0.9525, 0.6553], ["Tm", 0.0186, 0.7364, 0.6207], ["O", 0.4913, 0.7339, 0.9442], ["O", 0.8307, 0.065, 0.7787], ["Tm", 0.5944, 0.3734, 0.9013], ["O", 0.6226, 0.1394, 0.4559], ["Tm", 0.0504, 0.3863, 0.5912], ["O", 0.9156, 0.1243, 0.6888], ["O", 0.0634, 0.6081, 0.7616], ["O", 0.5995, 0.0849, 0.7263], ["O", 0.7355, 0.7906, 0.8064], ["O", 0.0236, 0.2191, 0.9528], ["Tm", 0.312, 0.6767, 0.8287], ["O", 0.7146, 0.4767, 0.9438], ["O", 0.1163, 0.7109, 0.6803], ["O", 0.3993, 0.804, 0.6699], ["O", 0.1657, 0.9339, 0.7166], ["Tm", 0.3578, 0.9299, 0.5458], ["O", 0.7861, 0.1753, 0.6168], ["O", 0.8852, 0.3714, 0.985], ["O", 0.7922, 0.2974, 0.4884], ["O", 0.3617, 0.8749, 0.9837], ["O", 0.8338, 0.6084, 0.7101], ["Tm", 0.295, 0.464, 0.7509], ["O", 0.637, 0.5181, 0.8593], ["O", 0.7799, 0.8034, 0.494], ["O", 0.4585, 0.0257, 0.4966], ["O", 0.4573, 0.7564, 0.8616], ["Tm", 0.9108, 0.8645, 0.5326], ["O", 0.75, 0.2451, 0.8995], ["O", 0.1708, 0.6103, 0.4805], ["O", 0.9649, 0.7605, 0.9511], ["Zn", 0.1079, 0.1214, 0.5342], ["O", 0.2867, 0.005, 0.8642], ["Tm", 0.7651, 0.5136, 0.6405], ["Tm", 0.8888, 0.1044, 0.84], ["Tm", 0.4925, 0.6724, 0.7169], ["O", 0.7195, 0.4081, 0.5879], ["Tm", 0.4612, 0.7271, 0.6128], ["O", 0.2117, 0.7687, 0.8877], ["O", 0.9382, 0.5069, 0.8848], ["O", 0.8458, 0.8645, 0.7254], ["Tm", 0.6952, 0.9385, 0.7627], ["Tm", 0.5093, 0.2153, 0.5081], ["O", 0.1435, 0.1345, 0.4687], ["Tm", 0.0779, 0.6378, 0.9047], ["Tm", 0.7458, 0.7799, 0.6757], ["O", 0.5625, 0.1253, 0.6387], ["O", 0.1232, 0.1666, 0.7387], ["O", 0.3445, 0.108, 0.775], ["O", 0.1779, 0.3704, 0.7946], ["Tm", 0.0193, 0.5455, 0.6979], ["O", 0.2988, 0.7892, 0.5035], ["O", 0.125, 0.5701, 0.6075], ["Zn", 0.5037, 0.3822, 0.6978], ["Tm", 0.5762, 0.2918, 0.6113], ["Tm", 0.7283, 0.1568, 0.6809], ["O", 0.5952, 0.8319, 0.7196], ["O", 0.9867, 0.213, 0.563], ["Tm", 0.6714, 0.0871, 0.9214], ["Tm", 0.882, 0.7198, 0.769], ["Tm", 0.361, 0.8661, 0.91], ["O", 0.9621, 0.7468, 0.8635], ["O", 0.5078, 0.4177, 0.4974], ["Tm", 0.9044, 0.342, 0.9127], ["O", 0.79, 0.9745, 0.9587], ["O", 0.0448, 0.4567, 0.5234], ["Tm", 0.3507, 0.4155, 0.54], ["Tm", 0.1027, 0.884, 0.8411], ["O", 0.8477, 0.6843, 0.6282], ["O", 0.1941, 0.4722, 0.9342], ["Tm", 0.1891, 0.1887, 0.8028], ["O", 0.4357, 0.2729, 0.5663], ["O", 0.9994, 0.9931, 0.8874], ["O", 0.6375, 0.1128, 0.9922], ["O", 0.0589, 0.0563, 0.8109], ["Tm", 0.9886, 0.0056, 0.7445], ["O", 0.8436, 0.9683, 0.5785], ["O", 0.126, 0.6368, 0.9821], ["O", 0.5449, 0.9885, 0.807], ["O", 0.329, 0.0524, 0.6647], ["O", 0.3706, 0.5717, 0.5808], ["Tm", 0.2252, 0.8895, 0.6538], ["Tm", 0.8029, 0.2685, 0.5541], ["O", 0.4393, 0.4778, 0.9073], ["Tm", 0.9602, 0.0849, 0.6204], ["O", 0.6294, 0.619, 0.4716], ["Tm", 0.4038, 0.1424, 0.888], ["Tm", 0.5125, 0.9739, 0.6786], ["O", 0.2805, 0.8026, 0.5917], ["Tm", 0.0257, 0.4746, 0.8075], ["O", 0.8454, 0.5471, 0.7999], ["O", 0.3175, 0.282, 0.4912], ["O", 0.7164, 0.7528, 0.8966], ["Zn", 0.5288, 0.624, 0.898], ["Tm", 0.2014, 0.6675, 0.553], ["Tm", 0.5319, 0.181, 0.7806], ["Tm", 0.7984, 0.619, 0.8602], ["O", 0.2476, 0.2401, 0.8733], ["O", 0.5043, 0.2607, 0.8496], ["O", 0.9513, 0.3949, 0.7414], ["O", 0.6409, 0.1743, 0.5523], ["O", 0.6061, 0.6536, 0.6522], ["O", 0.2472, 0.0709, 0.5647], ["Tm", 0.2932, 0.1946, 0.6161], ["O", 0.513, 0.8923, 0.5844], ["Tm", 0.6677, 0.0176, 0.5923]]}, "structure_after_r2scan": {"lattice_angstrom": [[11.361, 0.0, 0.0], [0.0, 11.361, 0.0], [0.0, 0.0, 31.634]], "sites_fractional": [["Ge", 0.0362, 0.0259, 0.4472], ["Ge", 0.2464, 0.2366, 0.4425], ["Ge", 0.0449, 0.5084, 0.467], ["Ge", 0.2512, 0.7329, 0.4517], ["Ge", 0.5204, 0.0192, 0.4432], ["Ge", 0.7446, 0.2378, 0.4398], ["Ge", 0.5385, 0.5047, 0.4492], ["Ge", 0.7308, 0.7255, 0.4491], ["Ge", 0.1263, 0.381, 0.4071], ["Ge", 0.3795, 0.1217, 0.3986], ["Ge", 0.1329, 0.8687, 0.4065], ["Ge", 0.3865, 0.6174, 0.4076], ["Ge", 0.6361, 0.3775, 0.3982], ["Ge", 0.885, 0.1189, 0.4025], ["Ge", 0.6292, 0.8662, 0.4036], ["Ge", 0.8902, 0.617, 0.414], ["Ge", 0.0024, 0.255, 0.3596], ["Ge", 0.2492, 0.9958, 0.3581], ["Ge", 0.9988, 0.7474, 0.3621], ["Ge", 0.2524, 0.5026, 0.3606], ["Ge", 0.502, 0.2541, 0.357], ["Ge", 0.7515, 0.9975, 0.3592], ["Ge", 0.4974, 0.7488, 0.3593], ["Ge", 0.7636, 0.508, 0.3595], ["Ge", 0.125, 0.125, 0.3142], ["Ge", 0.375, 0.375, 0.3142], ["Ge", 0.125, 0.625, 0.3142], ["Ge", 0.375, 0.875, 0.3142], ["Ge", 0.625, 0.125, 0.3142], ["Ge", 0.875, 0.375, 0.3142], ["Ge", 0.625, 0.625, 0.3142], ["Ge", 0.875, 0.875, 0.3142], ["Ge", 0.0, 0.0, 0.2693], ["Ge", 0.25, 0.25, 0.2693], ["Ge", 0.0, 0.5, 0.2693], ["Ge", 0.25, 0.75, 0.2693], ["Ge", 0.5, 0.0, 0.2693], ["Ge", 0.75, 0.25, 0.2693], ["Ge", 0.5, 0.5, 0.2693], ["Ge", 0.75, 0.75, 0.2693], ["Ge", 0.125, 0.375, 0.2245], ["Ge", 0.375, 0.125, 0.2245], ["Ge", 0.125, 0.875, 0.2245], ["Ge", 0.375, 0.625, 0.2245], ["Ge", 0.625, 0.375, 0.2245], ["Ge", 0.875, 0.125, 0.2245], ["Ge", 0.625, 0.875, 0.2245], ["Ge", 0.875, 0.625, 0.2245], ["Ge", 0.0, 0.25, 0.1796], ["Ge", 0.25, 0.0, 0.1796], ["Ge", 0.0, 0.75, 0.1796], ["Ge", 0.25, 0.5, 0.1796], ["Ge", 0.5, 0.25, 0.1796], ["Ge", 0.75, 0.0, 0.1796], ["Ge", 0.5, 0.75, 0.1796], ["Ge", 0.75, 0.5, 0.1796], ["Ge", 0.125, 0.125, 0.1347], ["Ge", 0.375, 0.375, 0.1347], ["Ge", 0.125, 0.625, 0.1347], ["Ge", 0.375, 0.875, 0.1347], ["Ge", 0.625, 0.125, 0.1347], ["Ge", 0.875, 0.375, 0.1347], ["Ge", 0.625, 0.625, 0.1347], ["Ge", 0.875, 0.875, 0.1347], ["Ge", 0.0007, 0.0006, 0.0914], ["Ge", 0.2491, 0.2544, 0.0891], ["Ge", 0.9977, 0.5012, 0.089], ["Ge", 0.2485, 0.7485, 0.0875], ["Ge", 0.4986, 0.0001, 0.0899], ["Ge", 0.7455, 0.254, 0.0907], ["Ge", 0.4948, 0.5023, 0.0873], ["Ge", 0.7472, 0.748, 0.0892], ["Ge", 0.1263, 0.3798, 0.0432], ["Ge", 0.3726, 0.1275, 0.0452], ["Ge", 0.1199, 0.8806, 0.0446], ["Ge", 0.3631, 0.6155, 0.0385], ["Ge", 0.6196, 0.3747, 0.0434], ["Ge", 0.8761, 0.1277, 0.0498], ["Ge", 0.6142, 0.8654, 0.0449], ["Ge", 0.8671, 0.6213, 0.0432], ["Ge", 0.983, 0.2648, 0.0048], ["Ge", 0.2582, 0.996, 0.0012], ["Ge", 0.0084, 0.7379, 0.0032], ["Ge", 0.2114, 0.5147, 0.9881], ["Ge", 0.5158, 0.2267, 0.9991], ["Ge", 0.7375, 0.0104, 0.0114], ["Ge", 0.4658, 0.7669, 0.998], ["Ge", 0.76, 0.4759, 0.9976], ["Tm", 0.5414, 0.46, 0.8032], ["O", 0.3219, 0.6697, 0.7574], ["O", 0.5076, 0.0006, 0.9034], ["O", 0.4018, 0.3426, 0.6448], ["Zn", 0.3619, 0.9757, 0.8083], ["Tm", 0.0293, 0.2895, 0.6952], ["O", 0.4295, 0.3526, 0.7525], ["O", 0.5923, 0.5654, 0.7519], ["Tm", 0.7579, 0.4609, 0.744], ["O", 0.748, 0.005, 0.8729], ["Tm", 0.6081, 0.8763, 0.8558], ["O", 0.2473, 0.8546, 0.8011], ["Tm", 0.8596, 0.8751, 0.9089], ["O", 0.6614, 0.328, 0.7784], ["O", 0.0982, 0.2305, 0.634], ["O", 0.0147, 0.8495, 0.7797], ["O", 0.3907, 0.54, 0.6897], ["O", 0.1546, 0.5711, 0.8502], ["O", 0.0018, 0.9993, 0.5002], ["O", 0.6623, 0.3722, 0.6775], ["Tm", 0.2768, 0.4948, 0.6395], ["Tm", 0.1133, 0.1353, 0.9037], ["Tm", 0.1637, 0.7771, 0.7439], ["Tm", 0.2783, 0.4355, 0.872], ["Zn", 0.2506, 0.0894, 0.7204], ["O", 0.2238, 0.3739, 0.5856], ["O", 0.2369, 0.0471, 0.9495], ["O", 0.0306, 0.7568, 0.551], ["O", 0.9318, 0.4417, 0.646], ["O", 0.1636, 0.4413, 0.693], ["O", 0.0445, 0.9315, 0.6246], ["O", 0.4989, 0.238, 0.9427], ["O", 0.9906, 0.257, 0.8651], ["O", 0.3682, 0.5132, 0.8183], ["O", 0.6885, 0.9685, 0.654], ["Tm", 0.011, 0.7439, 0.6183], ["O", 0.4825, 0.7403, 0.9448], ["O", 0.8199, 0.0777, 0.7789], ["Tm", 0.5879, 0.3858, 0.9026], ["O", 0.6186, 0.1437, 0.454], ["Tm", 0.0425, 0.3947, 0.5902], ["O", 0.9076, 0.1355, 0.6871], ["O", 0.0577, 0.6199, 0.7605], ["O", 0.5888, 0.0972, 0.7253], ["O", 0.726, 0.8036, 0.8068], ["O", 0.0192, 0.2262, 0.9529], ["Tm", 0.3029, 0.6895, 0.8285], ["O", 0.7103, 0.4828, 0.946], ["O", 0.11, 0.724, 0.6781], ["O", 0.3901, 0.8164, 0.6677], ["O", 0.154, 0.9463, 0.7149], ["Tm", 0.3491, 0.9378, 0.544], ["O", 0.7751, 0.1897, 0.6156], ["O", 0.8826, 0.3776, 0.9861], ["O", 0.7873, 0.3027, 0.486], ["O", 0.3561, 0.8792, 0.9855], ["O", 0.8246, 0.6229, 0.708], ["Tm", 0.2851, 0.4782, 0.75], ["O", 0.6277, 0.5298, 0.8605], ["O", 0.772, 0.8104, 0.4914], ["O", 0.4535, 0.0296, 0.4939], ["O", 0.4473, 0.7675, 0.8628], ["Tm", 0.9003, 0.8725, 0.532], ["O", 0.7434, 0.2562, 0.8998], ["O", 0.1688, 0.6125, 0.4774], ["O", 0.9588, 0.7697, 0.9529], ["Zn", 0.1002, 0.13, 0.5325], ["O", 0.2751, 0.0166, 0.8661], ["Tm", 0.7553, 0.5282, 0.6381], ["Tm", 0.8786, 0.1163, 0.8406], ["Tm", 0.4832, 0.6856, 0.716], ["O", 0.7104, 0.4212, 0.5855], ["Tm", 0.4545, 0.7369, 0.6112], ["O", 0.2027, 0.7798, 0.8872], ["O", 0.93, 0.5172, 0.8837], ["O", 0.8338, 0.8792, 0.7253], ["Tm", 0.6839, 0.9517, 0.7626], ["Tm", 0.5004, 0.2216, 0.5061], ["O", 0.139, 0.1374, 0.4653], ["Tm", 0.07, 0.6486, 0.9044], ["Tm", 0.7373, 0.7946, 0.6743], ["O", 0.55, 0.1367, 0.6364], ["O", 0.1119, 0.1781, 0.7382], ["O", 0.3335, 0.1209, 0.7753], ["O", 0.1686, 0.3835, 0.7941], ["Tm", 0.0103, 0.5591, 0.6968], ["O", 0.2942, 0.7963, 0.5001], ["O", 0.1171, 0.5795, 0.6044], ["Zn", 0.4938, 0.3965, 0.6967], ["Tm", 0.5676, 0.3044, 0.6103], ["Tm", 0.7205, 0.1689, 0.68], ["O", 0.5862, 0.8462, 0.7178], ["O", 0.9786, 0.2221, 0.5604], ["Tm", 0.6643, 0.0978, 0.9223], ["Tm", 0.8715, 0.7334, 0.7677], ["Tm", 0.3498, 0.8775, 0.911], ["O", 0.9539, 0.7576, 0.8645], ["O", 0.5015, 0.4216, 0.4939], ["Tm", 0.8998, 0.3519, 0.9126], ["O", 0.784, 0.9848, 0.9597], ["O", 0.0352, 0.4608, 0.5189], ["Tm", 0.3422, 0.425, 0.5377], ["Tm", 0.0909, 0.8944, 0.8404], ["O", 0.8361, 0.7002, 0.6245], ["O", 0.1863, 0.4776, 0.9352], ["Tm", 0.1762, 0.2015, 0.8023], ["O", 0.4278, 0.2836, 0.5639], ["O", 0.9899, 0.0036, 0.8872], ["O", 0.6329, 0.1215, 0.9935], ["O", 0.0474, 0.0673, 0.8106], ["Tm", 0.9776, 0.0183, 0.7442], ["O", 0.8333, 0.9876, 0.575], ["O", 0.1235, 0.6452, 0.983], ["O", 0.534, 0.003, 0.808], ["O", 0.3175, 0.0648, 0.6636], ["O", 0.3622, 0.5822, 0.5785], ["Tm", 0.2151, 0.9009, 0.6521], ["Tm", 0.7937, 0.2784, 0.5528], ["O", 0.43, 0.4869, 0.9082], ["Tm", 0.9505, 0.0964, 0.6188], ["O", 0.625, 0.623, 0.4687], ["Tm", 0.4009, 0.1539, 0.8856], ["Tm", 0.5018, 0.9872, 0.6773], ["O", 0.2721, 0.8125, 0.5891], ["Tm", 0.0169, 0.4884, 0.8068], ["O", 0.835, 0.5603, 0.7984], ["O", 0.31, 0.2881, 0.4888], ["O", 0.7089, 0.7646, 0.8971], ["Zn", 0.5179, 0.6339, 0.8979], ["Tm", 0.1955, 0.6765, 0.5509], ["Tm", 0.5213, 0.1956, 0.7786], ["Tm", 0.7898, 0.6311, 0.8595], ["O", 0.2421, 0.2499, 0.8731], ["O", 0.4993, 0.2774, 0.8495], ["O", 0.9426, 0.4093, 0.7397], ["O", 0.6318, 0.1853, 0.5502], ["O", 0.5981, 0.6666, 0.651], ["O", 0.2423, 0.0833, 0.5619], ["Tm", 0.2862, 0.2065, 0.6146], ["O", 0.5037, 0.9029, 0.5826], ["Tm", 0.6569, 0.0294, 0.5907]]}, "definitions": "The barrier for holes is the channel's valence edge less the insulator's, and that for electrons is the insulator's conduction edge less the channel's. By our own rule, the glass's valence edge passes over one filled level for every 20 anions, which in oxides usually puts it 0.2 to 0.7 eV under the highest, and with nitrogen can put it further. Its conduction edge passes over up to as many empty levels that are spread over fewer than ten atoms.", "run_times": ["r²SCAN and HSE06 on the channel's crystal in our DFT code (8 atoms): 44 s on 16 vCPUs (Intel Xeon).", "melt, quench and vibrations of the glass with PET-MAD, 6 runs (98 atoms): 1,172 to 2,228 s each on 4 vCPUs (AMD EPYC, Intel Xeon).", "r²SCAN relaxation of the glass in our DFT code, 6 runs (98 atoms): 175 to 570 s each on 16 vCPUs (AMD EPYC, Intel Xeon).", "levels of the glass in our DFT code, once with HSE06 and twice with dielectric-dependent PBE0, 6 runs (98 atoms): 226 to 388 s each on 16 vCPUs (AMD EPYC, Intel Xeon).", "melt and quench of the insulator on the channel with PET-MAD, 10 runs (229 atoms): 565 to 1,165 s each on 16 vCPUs (AMD EPYC, Intel Xeon).", "r²SCAN relaxation of the stack in our DFT code, 10 runs (229 atoms): 271 to 561 s each on 16 vCPUs (AMD EPYC, Intel Xeon)."]}